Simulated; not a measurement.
{"formula": "In3AlAs4", "space_group": "P-43m", "property": "a dopant's or impurity's charge states, levels and formation energy", "of": {"defect": "V on In's site"}, "series": ["Guests on In's site in In3AlAs4 (P-43m)", "V on In's site in different crystals"], "results": {"r²SCAN+rVV10": {"method": {"name": "r²SCAN+rVV10 supercell at one k-point, searched from several starting structures in PBEsol, corrected for its size, and set against HSE06's band edges, with the energies of the states that are stable or nearly so from a larger supercell of 96 atoms at four k-points", "program": "VASP 6.6.1 for the supercells and the alignment of the band edges, and our DFT code for the host's permittivities, gap in HSE06 and competing phases, with our own scripts for the search, the relaxations and the size correction", "known_error": "As it's run here, against 45 measured levels of 3d metals on a site (19 in Si or Ge), this method was 0.21 eV off on average, or 17% of the gap (101% at worst), and mostly too high, where guessing mid-gap is 24% off. Any that it didn't find in the gap (8) count as at its edge. That missed our pass mark, since it often mistook the change from one guest to another. As it's run here, 30 levels of 3d metals were 0.19 eV from measured ones on average, or 22% of their mean depth, and mostly too high. Any that it didn't find in the gap (1) count as at its edge. The tests of the method as it's run here weren't blind: the calculation, and our rules for which values count, were refined after results on those cases had been seen, though nothing was fitted to them. With earlier builds and no larger supercell, a blind test passed our mark on 28 levels of Ti to Cu, nearly all in tetrahedral semiconductors, whose depths were 0.18 eV from measured ones on average (21% of the mean depth), though both in gaps of over 3.5 eV were 0.8 eV too high. Formation energies were checked only for 8 interstitial 3d metals in Si, and were 0.43 eV (16%) from measured ones on average, and mostly too low.", "formation_energies": "They are VASP's, all lowered by 0.03 eV, which is our DFT code's difference from it on single points at a charge of 0, each with its own elements. That is because VASP's PAW files here are lighter."}, "values": {"host_band_gap_in_HSE06_eV": 1.04, "stable_charges": [1, 0], "transition_levels": [{"charges": "+1/0", "above_valence_band_eV": 0.05, "below_conduction_band_eV": 0.99}], "formation_energy_with_fermi_level_at_valence_band_top_eV": {"+2": 1.61, "+1": 1.2, "0": 1.24, "-1": 2.6}, "formation_energy_with_fermi_level_in_mid_gap_eV": 1.24, "growth_for_these_energies": {"favours_the_defect": "most", "chemical_potentials_from_elements_at_0_K_eV": {"V": -1.36, "In": -0.72}, "in_equilibrium_with": ["the phases into which the crystal would decompose, in its place", "solid InAs from the Materials Project", "solid VAs from the Materials Project"]}, "unpaired_electrons": {"+1": 1, "0": 2}}, "bader_charges": {"method": "Bader's partition of r²SCAN+rVV10's density in our DFT code, on VASP's structures and spins, in units of e. They are usually much smaller than formal charges.", "by_the_cell's_charge": {"+1": {"guest": 1.28, "atom_that_it_replaces": 0.84, "nearest_neighbours": [{"element": "As", "count": 4, "mean_charge": -1.18, "in_the_perfect_crystal": -1.15}]}, "0": {"guest": 1.25, "atom_that_it_replaces": 0.84, "nearest_neighbours": [{"element": "As", "count": 4, "mean_charge": -1.24, "in_the_perfect_crystal": -1.15}]}}}, "second_code": {"method": "Our DFT code repeated the stable states in r²SCAN+rVV10 as single points on VASP's structures and spins, with its own PAW files and its own energies of the elements. It then searched each for a lower electronic state, with the spin free and the atoms held. The structures, the band edges, any change in a larger supercell and any hydrogen-like estimate are taken from the first calculation, so those aren't checked.", "levels_above_valence_band": {"(+1/0)": {"VASP_eV": 0.05, "dft_eV": 0.04, "difference_as_percent_of_the_gap": -0.9}}, "formation_energy_from_the_elements_in_mid_gap": {"VASP_eV": 0.64, "dft_eV": 0.61, "difference_as_percent": -4.1}, "search_by_charge": {"+1": "It found no state more than 0.05 eV lower.", "0": "It found no state more than 0.05 eV lower."}}}, "HSE06": {"method": {"name": "HSE06 supercell at one k-point, with the atoms relaxed from where r²SCAN+rVV10 left them after a search in PBEsol, and corrected for its size, with r²SCAN+rVV10's changes of energy in a larger supercell of 96 atoms at four k-points", "program": "Our DFT code, after the semilocal runs in VASP 6.6.1, with our own scripts for the search, the relaxations and the size correction", "known_error": "As it's run here, against 45 measured levels of 3d metals on a site (19 in Si or Ge), this method was 0.18 eV off on average, or 16% of the gap (101% at worst), where guessing mid-gap is 24% off. Any that it didn't find in the gap (7) count as at its edge. That missed our pass mark, since it often mistook the change from one guest to another. As it's run here, 30 levels of 3d metals were 0.18 eV from measured ones on average, or 21% of their mean depth. Any that it didn't find in the gap (5) count as at its edge. The tests of the method as it's run here weren't blind: the calculation, and our rules for which values count, were refined after results on those cases had been seen, though nothing was fitted to them."}, "values": {"host_band_gap_eV": 1.04, "stable_charges": [0], "transition_levels": []}}, "DD-RSH-CAM": {"method": {"name": "DD-RSH-CAM supercell at one k-point, with the atoms relaxed from where r²SCAN+rVV10 left them after a search in PBEsol, and corrected for its size, with r²SCAN+rVV10's changes of energy in a larger supercell of 96 atoms at four k-points", "program": "Our DFT code, after the semilocal runs in VASP 6.6.1, with our own scripts for the search, the relaxations and the size correction", "known_error": "As it's run here, against 42 measured levels of 3d metals on a site (19 in Si or Ge), this method was 0.23 eV off on average, or 19% of the gap (89% at worst), where guessing mid-gap is 24% off. Any that it didn't find in the gap (7) count as at its edge. That missed our pass mark, since it often mistook the change from one guest to another. It gave no value for 3 more. As it's run here, 27 levels of 3d metals were 0.44 eV from measured ones on average, or 51% of their mean depth. We count that as a miss. Any that it didn't find in the gap (7) count as at its edge. It gave no value for 3 more, which may be the harder ones. The tests of the method as it's run here weren't blind: the calculation, and our rules for which values count, were refined after results on those cases had been seen, though nothing was fitted to them."}, "values": {"host_band_gap_eV": 1.15, "stable_charges": [0, -1], "transition_levels": [{"charges": "0/-1", "above_valence_band_eV": 1.0, "below_conduction_band_eV": 0.15}]}}}, "agreement": "The functionals r²SCAN+rVV10, HSE06 and DD-RSH-CAM disagree on whether this defect can turn positive (a donor level) or negative (an acceptor level): in r²SCAN+rVV10 it is stable at a charge of +1 and 0; in HSE06 at 0; in DD-RSH-CAM at 0 and −1. A level counts here however deep it is, and needn't dope the crystal. No level has a value in two of them. These results aren't independent: the hybrids start from r²SCAN+rVV10's structures and spins, or from each other's, and try no other charge, and r²SCAN+rVV10 takes HSE06's band edges.", "formation_energy_from_the_elements_in_mid_gap": {"about": "The guest comes from its element at 0 K, and any atom that it replaces returns to its own, so no compound limits their chemical potentials. The Fermi level is in the middle of HSE06's gap, and each method has its own lowest charge there. The elements have r²SCAN's structures and magnetic orders in each method, but for weak moments and moves worth under 0.05 eV, and any change that r²SCAN found in a larger supercell is added in each. Unless it's noted otherwise, the r²SCAN and rev-vdW-DF2 values are VASP's, shifted by our DFT code's difference from it on single points in r²SCAN. The HSE06 value comes from the same code and supercells as its levels, with no dispersion forces. The rev-vdW-DF2 value comes from single points in VASP on r²SCAN's structures and spins, at each charge within 0.5 eV of the lowest in r²SCAN. HSE06's and rev-vdW-DF2's formation energies haven't been checked against measurements. HSE06's value rests on elemental V, and a hybrid is poorly suited to a metal with partly filled d bands.", "r²SCAN+rVV10": {"program": "VASP, shifted towards our DFT code", "charge": 0, "energy_eV": 0.61}, "HSE06": {"program": "our DFT code", "charge": 0, "energy_eV": -0.06, "by_charge_with_fermi_level_at_valence_band_top_eV": {"0": -0.06}}, "rev-vdW-DF2": {"program": "VASP, shifted towards our DFT code", "charge": 0, "energy_eV": 0.86}, "agreement": {"on_the_sign": "too near zero to tell", "spread_eV": 0.92, "spread_as_percent_of_the_mean_size": 180}}, "explaining_quantities": {"about": "These are for the first supercell, and the charges that came out stable, except those whose energy is only an estimate. Each functional relaxes from the last one's structure, and stops once it's predicted to gain under 8 meV more (16 in r²SCAN, after its first step), so distances may be a few hundredths of an Å off its own minimum, or still the last one's. One k-point can split bonds that should be equal, by as much as 6% for a soft centre in a narrow gap, and so a splitting of that size doesn't show a real distortion. A guest's move off its site may be false too. Orbitals are Kohn–Sham ones at the supercell's one k-point, which misses the band edges, and count from that functional's own valence-band top with no correction for the cell's charge, so they aren't transition levels. The nearest atoms needn't all be bonded.", "host_band_edges_on_r²SCAN+rVV10's_structure_with_the_mean_potentials_aligned": {"r²SCAN+rVV10": {"valence_band_top_eV": 0.0, "conduction_band_bottom_eV": 0.74}, "HSE06": {"valence_band_top_eV": -0.17, "conduction_band_bottom_eV": 0.87}}, "host_static_permittivity_in_r²SCAN_principal_values": [13.6, 13.6, 13.6], "r²SCAN+rVV10": {"moments_and_shares": "within VASP's atomic spheres", "nearest_atoms_of_the_replaced_atom_Å": {"As": [2.62, 2.62, 2.62, 2.63]}, "by_charge": {"+1": {"nearest_atoms_Å": {"As": [2.44, 2.44, 2.44, 2.44]}, "guest_off_its_site_Å": 0.01, "largest_move_of_a_host_atom_Å": 0.2, "the_cell's_moment_μB": 1, "moment_on_the_guest_μB": 1.4, "highest_filled_orbital": {"eV": -0.44, "percent_on_the_guest": 42}, "lowest_empty_orbital": {"eV": 0.08, "percent_on_the_guest": 65}}, "0": {"nearest_atoms_Å": {"As": [2.48, 2.48, 2.49, 2.49]}, "guest_off_its_site_Å": 0.01, "largest_move_of_a_host_atom_Å": 0.15, "the_cell's_moment_μB": 2, "moment_on_the_guest_μB": 1.95, "highest_filled_orbital": {"eV": -0.09, "percent_on_the_guest": 58}, "lowest_empty_orbital": {"eV": 1.22, "percent_on_the_guest": 72}}}}, "HSE06": {"moments_and_shares": "Hirshfeld's and Voronoi's, in our DFT code", "nearest_atoms_of_the_replaced_atom_Å": {"As": [2.62, 2.62, 2.62, 2.63]}, "by_charge": {"0": {"nearest_atoms_Å": {"As": [2.5, 2.5, 2.5, 2.5]}, "guest_off_its_site_Å": 0.01, "largest_move_of_a_host_atom_Å": 0.13, "the_cell's_moment_μB": 2, "moment_on_the_guest_μB": 2.06, "highest_filled_orbital": {"eV": -0.48, "percent_on_the_guest": 9}, "lowest_empty_orbital": {"eV": 1.72, "percent_on_the_guest": 53}}}}, "DD-RSH-CAM": {"moments_and_shares": "Hirshfeld's and Voronoi's, in our DFT code", "nearest_atoms_of_the_replaced_atom_Å": {"As": [2.62, 2.62, 2.62, 2.63]}, "by_charge": {"0": {"nearest_atoms_Å": {"As": [2.51, 2.51, 2.51, 2.51]}, "guest_off_its_site_Å": 0.01, "largest_move_of_a_host_atom_Å": 0.12, "the_cell's_moment_μB": 2, "moment_on_the_guest_μB": 2.08, "highest_filled_orbital": {"eV": -0.51, "percent_on_the_guest": 1}, "lowest_empty_orbital": {"eV": 1.93, "percent_on_the_guest": 47}}, "-1": {"nearest_atoms_Å": {"As": [2.58, 2.58, 2.59, 2.6]}, "guest_off_its_site_Å": 0.16, "largest_move_of_a_host_atom_Å": 0.13, "the_cell's_moment_μB": 3, "moment_on_the_guest_μB": 2.75, "highest_filled_orbital": {"eV": 0.11, "percent_on_the_guest": 30}, "lowest_empty_orbital": {"eV": 2.47, "percent_on_the_guest": 9}}}}}, "structure": {"host": {"relaxed_in": "r²SCAN+rVV10", "relaxed_by": "our DFT code", "cell": {"a": 5.973}, "sites": [["In", "3c", 0, 0.5, 0.5], ["Al", "1a", 0, 0, 0], ["As", "4e", 0.2392, 0.2392, 0.2392]], "starting_structure": "an ordered model of a disordered alloy, made by putting other elements into a structure from the Materials Project or the Crystallography Open Database and relaxing it with the learned potential PET-OMat"}, "defect_in_r²SCAN+rVV10": {"supercell_vectors_Å": [[-5.973, -5.973, 5.973], [-5.973, 5.973, 5.973], [-5.973, 0.0, -11.945]], "the_16_nearest_atoms_from_the_guest_by_charge_Å": {"+1": [["As", -1.29, 1.46, -1.47], ["As", -1.29, -1.47, 1.46], ["As", 1.3, -1.46, -1.46], ["As", 1.3, 1.46, 1.47], ["In", -2.96, 2.94, 0.01], ["In", 2.98, 2.94, -0.02], ["In", -2.95, -2.97, -0.02], ["In", 2.97, -2.97, 0.01], ["In", 2.98, -0.02, 2.95], ["In", -2.96, 0.0, 2.97], ["In", -2.97, -0.02, -2.97], ["Al", 0.04, -2.97, 2.97], ["Al", -0.02, -2.97, -2.98], ["Al", -0.02, 2.97, 2.98], ["Al", 0.03, 2.97, -2.99], ["In", 2.98, 0.0, -2.98]], "0": [["As", 1.33, 1.48, 1.48], ["As", -1.33, 1.48, -1.49], ["As", -1.33, -1.49, 1.48], ["As", 1.34, -1.48, -1.48], ["In", -2.95, 2.95, -0.01], ["In", 2.96, 2.95, 0.0], ["In", -2.94, -2.97, 0.0], ["In", 2.96, 0.0, 2.96], ["In", 2.95, -2.97, -0.01], ["In", -2.95, -0.01, 2.97], ["In", -2.95, 0.0, -2.97], ["Al", -0.01, 2.97, 2.97], ["In", 2.96, -0.01, -2.98], ["Al", 0.01, -2.97, 2.97], ["Al", 0.0, -2.97, -2.98], ["Al", 0.02, 2.97, -2.98]]}}}, "notes": {"on all the methods": ["Charges from +2 to −4 were calculated, in a supercell of 48 atoms whose images lie 10.3 Å apart. There, at one mean-value k-point, away from Γ, VASP relaxed 54 defect structures with PBEsol, and then, with r²SCAN+rVV10, the best at each charge that the defect held. A relaxation stops, often at its first step in the second functional, once it is predicted to gain under 4 meV more in the first or 8 meV in the second (16 after its first step), and that gain is counted. One that runs out of steps may have up to 50 meV left. The size correction (after Kumagai and Oba) uses a static permittivity of 13.6. Of the structures in PBEsol, 16 began from random distortions, at charges of +2, +1, 0 and −1. Where PBEsol left other forms near the best there, the lowest few were relaxed in r²SCAN+rVV10 too. That stage found no clearly lower state that is counted.", "Only the nearest neighbours are listed, so longer bonds may be left out.", "Every value leaves out spin–orbit coupling, which in r²SCAN+rVV10 narrows the host's gap by 0.10 eV (14%).", "The host was relaxed with its symmetry kept. On a coarser k-mesh that both codes took, VASP's gap with the supercell's PAW files differs from our DFT code's in HSE06 by −0.013 eV (−1.3%), and in DD-RSH-CAM by −0.074 eV (−6.4%). The conduction-band bottom is set by our DFT code's gap, so depths below it from VASP's cells would change by as much against VASP's own.", "DD-RSH-CAM's share of exact exchange comes from the electronic permittivity in r²SCAN, and wasn't made self-consistent. Fitted to the screening in the random-phase approximation on r²SCAN's bands, its inverse range is 1.17 Å⁻¹.", "The search can still miss a lower structure. In 91 settled defects of a random sample, twelve further random starting structures at each charge that they held lowered the least energy at some Fermi level by over 0.1 eV in 11, in r²SCAN's first supercell. The median of those falls was 0.4 eV (17% of the gap), and the largest 1.9 eV. Counting unstable charges too, 27 of 424 states fell by over 0.1 eV. This record's values include no such further random structures.", "To scale any error here, 0.1 eV is 9.6% of this crystal's gap in HSE06. The tests and other runs of ours that the methods' notes cite mostly used earlier builds of the programs."], "on r²SCAN+rVV10": ["Aligned by the mean electrostatic potential, HSE06's valence-band top lies 0.17 eV below r²SCAN+rVV10's, and its conduction-band bottom 0.13 eV above r²SCAN+rVV10's, whose gap is 0.74 eV with the supercell's settings. Unless it is said below, a deep level stays put while those edges move, so its depth changes by that edge's shift.", "With r²SCAN+rVV10, VASP also relaxed the states that are stable or nearly so in a larger supercell, of 96 atoms whose images lie 14.6 Å apart, and corrected them likewise. That changed their energies by −0.12 eV at +1 and −0.11 eV at 0. In that cell they and the perfect crystal were last relaxed with four k-points in place of one, which by itself changed their energies by up to 0.04 eV. The results include those changes, while the structures are the first cell's. Any other charge takes the change of the nearest one that was repeated. Counting from the valence-band top, the first cell alone gave (+1/0) at 0.03 eV. A still larger cell might move the formation energy by up to as much again, either way.", "No negative state was found to be stable in the gap (though the crossing (0/−1) lies only 0.32 eV inside the conduction band).", "At a charge of +1, with one unpaired electron and 79% of the atoms' spin on one V, it has 4 As at 2.44 Å, where In had 4 As at 2.63 Å. At a charge of 0, with two unpaired electrons and 89% of the atoms' spin on one V, it has 4 As at 2.48 Å, where In had 4 As at 2.63 Å.", "These energies put the crystal 8 meV per atom above its competing phases of other formulas, which is within the functional's error, so it is taken as level with them, which narrows the chemical potentials' range or fixes them.", "Where V has a partly filled d or f shell, its levels are less sure, since r²SCAN misplaces such a shell.", "With the Fermi level at the valence-band top, the formation energy is 4.78 eV at a charge of −2 and 7.41 eV at −3. By these runs those charges are never stable, and in a larger cell the defect may not keep them.", "No formation energy is given at a charge of −4, where the spin that lay lowest in PBEsol had some of its charge in a band, so that the one that was kept may be an excited state.", "At a charge of +2, where it isn't stable, the last carriers may be the band's own, which only so small a cell holds near the defect. The level (+1/0) lies inside r²SCAN's own valence band, and would leave the gap if it moved with that edge to HSE06's. The level (+1/0) lies so near the valence-band top that the charge +1 may not be stable.", "The chemical potentials rest on energies at 0 K in r²SCAN+rVV10, by our DFT code, of the elements, the host and any competing phases, each relaxed within its symmetry and searched for lower magnetic states in small cells. Those phases were picked from lists of known and predicted crystals by earlier calculations and learned potentials' estimates, so one may have been missed. Unmeasured cells that seem to be only the host with a little of the guest weren't counted.", "The formation energy depends only on the difference between the two chemical potentials, and other pairs may give the same."], "on HSE06": ["Our DFT code then relaxed the perfect cell and eight of the defect's structures in HSE06, on the same lattice but without dispersion forces. The perfect cell's atoms hardly moved. The valence-band top and the gap of 1.04 eV are HSE06's by our DFT code for the crystal's own cell, whose atoms were relaxed likewise, but on a k-mesh and with its symmetry kept. That hardly changed the gap.", "At each structure's end our DFT code searched for a lower electronic state, with the net spin free. The atoms were held in that search, so it can miss a state that is lower only once they have moved. At a charge of −4 it found a state 1.17 eV lower, with a net moment of 4.0 μB, which isn't counted, since a carrier is in a band or a wide orbital there, which gains too much by exchange with itself in so small a cell.", "With r²SCAN+rVV10, VASP also relaxed the states that are stable or nearly so in a larger supercell, of 96 atoms whose images lie 14.6 Å apart, and corrected them likewise. That changed their energies by −0.12 eV at +1 and −0.11 eV at 0. In that cell they and the perfect crystal were last relaxed with four k-points in place of one, which by itself changed their energies by up to 0.04 eV. HSE06 wasn't run in that cell, and its energies at those charges are given the same changes. Any other charge takes the change of the nearest one that was repeated.", "The defect is neutral at every Fermi level, with no level found in the gap. No positive state was found to be stable in the gap (though the crossing (+1/0) lies only 0.32 eV inside the valence band). No negative state was found to be stable in the gap (though the crossing (0/−1) lies only 0.14 eV inside the conduction band).", "Counting from the valence-band top, the study from r²SCAN+rVV10's energies, in the same gap, has (+1/0) at 0.05 eV.", "At a charge of 0, with two unpaired electrons and 93% of the atoms' spin on one V, it has 4 As at 2.50 Å, where In had 4 As at 2.63 Å.", "The defect's own relaxation in HSE06 gained 0.00 eV at +2, 0.00 eV at +1, 0.01 eV at 0, 0.06 eV at −1, 0.02 eV at −2, 0.02 eV at −3 and 0.04 eV at −4.", "Where V has a partly filled d or f shell, its levels are less sure, since its starting structures and spins come from semilocal functionals, and a hybrid too can misplace such a shell."], "on DD-RSH-CAM": ["Our DFT code then relaxed the perfect cell and eight of the defect's structures in DD-RSH-CAM, on the same lattice but without dispersion forces. The perfect cell's atoms hardly moved. The valence-band top and the gap of 1.15 eV are DD-RSH-CAM's by our DFT code for the crystal's own cell, whose atoms were relaxed likewise, but on a k-mesh and with its symmetry kept. That hardly changed the gap. DD-RSH-CAM's share of exact exchange falls from 100% at short range to 9% at long range, which is the inverse of the crystal's electronic permittivity, and is half way between at 0.4 Å.", "At each structure's end our DFT code searched for a lower electronic state, with the net spin free. The atoms were held in that search, so it can miss a state that is lower only once they have moved. At a charge of +2 it found a state 0.39 eV lower, with a net moment of 2.0 μB, which isn't counted, since a carrier is in a band or a wide orbital there, which gains too much by exchange with itself in so small a cell. At a charge of +1 it found a state 0.14 eV lower, with a net moment of 1.0 μB, which isn't counted, since a carrier is in a band or a wide orbital there, which gains too much by exchange with itself in so small a cell.", "With r²SCAN+rVV10, VASP also relaxed the states that are stable or nearly so in a larger supercell, of 96 atoms whose images lie 14.6 Å apart, and corrected them likewise. That changed their energies by −0.12 eV at +1 and −0.11 eV at 0. In that cell they and the perfect crystal were last relaxed with four k-points in place of one, which by itself changed their energies by up to 0.04 eV. DD-RSH-CAM wasn't run in that cell, and its energies at those charges are given the same changes. Any other charge takes the change of the nearest one that was repeated.", "As the Fermi level rises through the gap, the defect's charge goes from 0 to −1. (0/−1) lies 1.00 eV above the valence-band top and 0.15 eV below the conduction-band bottom. No positive state was found to be stable in the gap.", "Counting from the valence-band top, the study from r²SCAN+rVV10's energies, in HSE06's gap of 1.0 eV, has (+1/0) at 0.05 eV. That puts (+1/0) 0.99 eV below HSE06's conduction-band bottom.", "At a charge of 0, with two unpaired electrons and 94% of the atoms' spin on one V, it has 4 As at 2.51 Å, where In had 4 As at 2.63 Å. At a charge of −1, with three unpaired electrons and 92% of the atoms' spin on one V, it has 4 As at 2.58 to 2.60 Å, where In had 4 As at 2.63 Å.", "In DD-RSH-CAM some of the charge is in a band at a charge of −3 and −4, so those are left out.", "The defect's own relaxation in DD-RSH-CAM gained 0.01 eV at +2, 0.02 eV at +1, 0.02 eV at 0, 0.11 eV at −1 and 0.10 eV at −2.", "Where V has a partly filled d or f shell, its levels are less sure, since its starting structures and spins come from semilocal functionals, and a hybrid too can misplace such a shell."]}, "run_times": ["HSE06 single point, with a search for lower states, in our DFT code (48 atoms): 199 s on 8 vCPUs (AMD EPYC).", "HSE06 relaxation, with a search for lower states, in our DFT code, 9 runs (48 atoms): 180 to 2,518 s each on 8 vCPUs (AMD EPYC, Intel Xeon).", "HSE06 band edges of the host in our DFT code, 2 runs (8 atoms): 14 to 26 s each on 16 vCPUs (AMD EPYC, Intel Xeon).", "HSE06 relaxation of the host's own cell in our DFT code (8 atoms): 22 s on 8 vCPUs (Intel Xeon).", "DD-RSH-CAM single point, with a search for lower states, in our DFT code (48 atoms): 219 s on 8 vCPUs (AMD EPYC).", "DD-RSH-CAM relaxation, with a search for lower states, in our DFT code, 9 runs (48 atoms): 167 to 5,135 s each on 8 vCPUs (AMD EPYC, Intel Xeon).", "DD-RSH-CAM band edges of the host in our DFT code, 2 runs (8 atoms): 13 to 25 s each on 16 vCPUs (AMD EPYC, Intel Xeon).", "DD-RSH-CAM relaxation of the host's own cell in our DFT code (8 atoms): 57 s on 8 vCPUs (Intel Xeon).", "HSE06 single point of a reference in our DFT code, 2 runs (1 atoms): 14 to 24 s each on 8 vCPUs (AMD EPYC).", "r²SCAN+rVV10 single point, with a search for lower states, in our DFT code, 3 runs (48 atoms): 31 to 72 s each on 8 vCPUs (AMD EPYC).", "r²SCAN+rVV10 single point of a reference in our DFT code, 2 runs (1 atoms): 3 s each on 8 vCPUs (AMD EPYC)."]}